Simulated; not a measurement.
{"formula": "SrCu4Ge2", "space_group": "Cmmm", "property": "Bader charges", "method": {"name": "r²SCAN, with Bader's analysis of the density", "program": "our DFT code", "known_error": "In our tests on over 100 crystals, our DFT code's and VASP's mean charges of an element differed by 0.01 e in the median, and by about 0.3 e at most, in perchlorates, where our DFT code's match a calculation with all the electrons."}, "notes": ["A Bader charge is not an oxidation state: in a salt it's usually smaller, and in an alloy it also counts how the atoms share the space.", "Our own script averages the atoms' charges, and gives any maximum of the density on a bond between two like atoms of a non-metal or metalloid to those atoms.", "Electrons between the atoms, as in an electride, count as an atom's unless the density has a maximum there."], "structure": {"cell": {"a": 4.174, "b": 13.263, "c": 4.203}, "sites": [["Sr", "2a", 0, 0, 0], ["Cu", "4i", 0, 0.3044, 0], ["Cu", "4j", 0, 0.1953, 0.5], ["Ge", "4j", 0, 0.3961, 0.5]], "relaxed_in": "r²SCAN", "starting_structure": "a calculated one from the Alexandria database"}, "values": {"mean_charges_e": {"Sr": 1.38, "Cu": -0.09, "Ge": -0.51}, "mean_basin_volumes_Å3": {"Sr": 18.0, "Cu": 14.2, "Ge": 20.8}}, "ground_state": {"method": "r²SCAN", "program": "our DFT code", "energy_above_hull_meV_per_atom": 64, "magnetic_order": "none"}, "run_times": {"this_property": ["Our DFT code, r²SCAN single point with Bader charges (7 atoms, 768 k-points): 39 s on 4 vCPUs (AMD EPYC)."]}}